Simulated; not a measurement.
{"formula": "HgBiAs", "space_group": "P3m1", "property": "band gap", "method": {"name": "HSE06, without phonons or spin–orbit coupling, but for the values that name the coupling", "program": "dft", "known_error": "In our tests HSE06 closed several narrow gaps, of up to 0.3 eV, and an optical one of 0.75 eV. A zero can also be false where the real crystal has a lower symmetry."}, "values": {"band_gap_eV": 0.0, "band_gap_with_spin_orbit_eV": 0.0}, "structure": {"cell": {"a": 4.116, "c": 5.602}, "sites": [["Hg", "1a", 0, 0, 0], ["Bi", "1b", "1/3", "2/3", 0.3952], ["As", "1c", "2/3", "1/3", 0.6705]], "relaxed_in": "r²SCAN+rVV10", "starting_structure": "a calculated one from the Alexandria database"}, "ground_state": {"method": "r²SCAN+rVV10", "program": "dft", "energy_above_hull_meV_per_atom": 84, "band_gap_eV": 0.0, "band_gap_with_spin_orbit_eV": 0.0, "magnetic_order": "none"}, "notes_on_the_results": {"notes": ["When HSE06 is made self-consistent with spin–orbit coupling, there is still no gap."]}, "run_times": {"this_property": ["HSE06 single point with band energies (3 atoms, 240 k-points, bands at 8 k-points): 1.8 min on 16 vCPUs (AMD EPYC).", "r²SCAN+SOC single point with band energies (3 atoms, 384 k-points, with a search for the band edges over many further k-points): 21 s on 4 vCPUs (AMD EPYC).", "HSE06+SOC single point with band energies (3 atoms, 240 k-points, bands at 3 k-points): 91 s on 16 vCPUs (AMD EPYC).", "r²SCAN single point, 2 runs (3 atoms): 5 s (144 k-points) and 24 s (3,072 k-points) on 4 vCPUs (AMD EPYC).", "r²SCAN single point with band energies (3 atoms, 700 k-points, bands at 304 k-points): 20 s on 4 vCPUs (AMD EPYC).", "Together these used 57 vCPU-minutes."]}}